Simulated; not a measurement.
{"formula": "Sr2MgS3", "space_group": "Pnma", "property": "elastic stiffness", "method": {"name": "r²SCAN, from the stresses under strains of about 1% with the atoms relaxed, at 0 K", "program": "dft", "known_error": "In our tests of r²SCAN on semiconductors and insulators without moments, the bulk modulus was typically 6% from the measured one (167 crystals), and the shear modulus 4%, mostly too high (57)."}, "notes": ["The constants are the independent ones, in Voigt's notation, with x along a and y in the plane of a and b.", "The first three moduli are a polycrystal's, as Hill's means of Reuss's and Voigt's bounds, and they give the sound speeds and the Debye temperature. The hydrostatic bulk modulus is a single crystal's, in the limit of zero pressure. The minimum conductivity is Cahill's estimate of what vibrations alone would carry in the same solid fully disordered, at high temperature, and isn't the crystal's.", "An elastically stable crystal can still have unstable vibrations.", "The remaining notes are on the crystal's structure and ground state.", "The gap in r²SCAN is typically 20 to 30% too narrow, by our tests."], "values": {"bulk_modulus_GPa": 50.0, "shear_modulus_GPa": 27.0, "young_modulus_GPa": 68.6, "poisson_ratio": 0.27, "elastically_stable": true, "elastic_constants_GPa": {"C11": 71.3, "C12": 42.1, "C13": 32.7, "C22": 97.6, "C23": 29.5, "C33": 77.0, "C44": 27.5, "C55": 27.8, "C66": 35.7}, "density_g_per_cm3": 3.32, "hydrostatic_bulk_modulus_GPa": 49.5, "bulk_modulus_bounds_GPa": [49.5, 50.5], "shear_modulus_bounds_GPa": [26.3, 27.6], "universal_anisotropy_index": 0.28, "bulk_over_shear_modulus": 1.86, "young_moduli_along_x_y_z_GPa": [47.3, 71.1, 60.6], "linear_compressibilities_along_x_y_z_per_TPa": [7.7, 4.51, 7.99], "longitudinal_sound_speed_km_per_s": 5.09, "transverse_sound_speed_km_per_s": 2.85, "mean_sound_speed_km_per_s": 3.17, "debye_temperature_K": 324, "minimum_lattice_thermal_conductivity_W_per_m_K": 0.71}, "structure": {"cell": {"a": 8.663, "b": 4.122, "c": 16.564}, "sites": [["Sr", "4c", 0.0934, 0.25, 0.2178], ["Sr", "4c", 0.2161, 0.25, 0.9516], ["Mg", "4c", 0.1081, 0.25, 0.6247], ["S", "4c", 0.0357, 0.25, 0.4031], ["S", "4c", 0.1648, 0.25, 0.7695], ["S", "4c", 0.3679, 0.25, 0.5723]], "relaxed_in": "r²SCAN", "starting_structure": "a calculated one from the Open Quantum Materials Database"}, "ground_state": {"method": "r²SCAN", "program": "dft", "energy_above_hull_meV_per_atom": 58, "magnetic_order": "none"}, "run_times": {"this_property": ["r²SCAN relaxation in a fixed cell for the elastic constants, 7 runs (24 atoms, 36 k-points): from 11 s (3 steps) to 59 s (4 steps) on 16 vCPUs, summing to 3.0 min."]}}